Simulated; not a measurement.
{"material": "amorphous SiO₂/largely crystalline HfO₂ with an oxide layer of 75% Sn and 25% C", "family": "dipole layers between amorphous silica and largely crystalline hafnia", "design": {"dopant": "C", "codopant": "Sn", "share": 75}, "added_cations_1e14_per_cm2": {"C": 1.81, "Sn": 5.44}, "method": "Learned potentials made this structure. NEP89 quenched the two films, and PET-MAD relaxed them, and then, with every mass set to 25 u, melted the middle of the stack at 5000 K, held it at 3200 K for 4.5 ps, cooled it to 1400 K in 9 ps and then to 100 K, and relaxed it. r²SCAN at 500 eV (PAW, Γ point, dipole correction) then relaxed it for up to 12 steps, towards 0.12 eV/Å. Atoms tagged 0 stayed where the potentials put them, and those tagged 2 moved as one body. The undoped stacks' and crystalline oxides' values were calculated beforehand in the DFT code, with the same PAW files. A threshold shift is the vacuum step of a blank, which is the same stack with a layer of HfO₂, less this stack's. In trials with C alone, no chain of bonds joined the silica to the hafnia in 12 of 16 cells. The shift of such a cell is that of two separate faces with the oxide between them, and not of a bonded gate stack. About half of the carbon was free CO₂.", "check_against_measurements": "This method missed its check: for six elements, differences between mean shifts were 0.32 V off, where 0.25 was allowed and predicting no change gives 0.44. That supports a large change's direction, and not its size. The other quantities are unchecked. No measured shift was compared for C. No measured shift was compared for Sn.", "limits": "There is no silicon channel, gate metal or fixed charge, and the layer was put at the interface by hand. The potentials have no explicit long-range electrostatics. PET-MAD's energies favour large dipoles more than r²SCAN's do, so it probably exaggerates differences between layers. The slab's free faces can set its gap. The melt's height is fixed by an assumed volume for each oxide, which the added thickness mostly repeats.", "note": "This is one small glass. Its step scatters from glass to glass by 0.6 to 1.2 V, depending on the layer, so only the mean of many is a prediction. A state's shares are as the DFT code divides it among the atoms, and another division would give other shares.", "zero_of_the_shifts": "The blank only adds HfO₂ to HfO₂, which should shift nothing, yet its vacuum step lies 0.26 ± 0.05 V from that of the stack with no layer, for an unknown cause. So the zero of these shifts is unsure by about that much, and those from the blank were mostly more negative than the measured ones. This layer's mean shift is negative from the blank and positive from the stack with no layer, so the calculation doesn't show which way it moves a threshold.", "threshold_shift_of_all_cells_V": {"mean": -0.036, "standard_error": 0.083, "cells": 109, "mean_from_the_stack_with_no_layer": 0.243}, "r2SCAN": {"vacuum_step_hafnia_less_silica_eV": -2.178, "slab_gap_eV": 3.334, "highest_filled_state_shares": {"Si": 0.01, "O": 0.96, "Hf": 0.01, "Sn": 0.02, "C": 0.0}, "lowest_empty_state_shares": {"Si": 0.04, "O": 0.59, "Hf": 0.04, "Sn": 0.32, "C": 0.01}, "threshold_shift_V": 0.096, "largest_force_left_eV_per_angstrom": 1.092, "dopants": {"C": {"effective_coordination_number": 2.4, "oxygen_bond_angstrom": 1.219, "share_of_its_oxygens_on_Si": 0.0, "share_of_its_oxygens_on_Hf": 0.4}, "Sn": {"effective_coordination_number": 4.65, "oxygen_bond_angstrom": 2.004, "share_of_its_oxygens_on_Si": 0.46, "share_of_its_oxygens_on_Hf": 0.5}}, "Si_O_Si_bridges": 40, "oxygens_on_one_Si": 16, "O_O_bonds": 0}, "structure_from_the_learned_potentials": {"cell_angstrom": [10.5, 10.5, 30.0], "elements": "Si Si Si O O Si O Si O O O O O Si O Si O Si O O O Si O O Si O O O O O Si Si Si O Si Si O Si O O O O Si O Si O O O O O Si Si O O O Si Si O O O Si O O Si O O O O O O O O Hf O O O Hf O O O O O O O O O O O Hf Hf O O O O Hf O Hf Hf Hf Hf Hf O O O O Hf O Hf O Hf Hf O O O O Hf O O Hf O Hf Hf Hf O O Hf Hf O Hf Hf O O O O Hf O O O O O O O O O O O O Sn Sn O Sn Sn O O C O O O C Sn O Sn O O O O O O", "tags": "100000100111101010100010000011111100110000011010001111111110111101101000122212212212222111111221112121211212122211211122211221112212212111221221111111111111111111111111", "positions_angstrom": [[4.411, 8.527, 12.134], [4.351, 6.326, 9.033], [2.448, 8.462, 8.185], [2.838, 4.144, 6.344], [7.627, 9.33, 5.487], [5.653, 1.527, 7.934], [5.281, 0.644, 9.191], [7.677, 0.293, 6.181], [6.146, 0.677, 6.615], [10.286, 8.172, 12.83], [8.068, 9.443, 12.672], [3.713, 6.219, 10.48], [5.5, 9.344, 12.95], [7.079, 5.138, 6.287], [9.242, 2.498, 12.234], [1.261, 4.443, 6.594], [1.95, 4.162, 10.531], [0.442, 7.311, 6.535], [6.605, 10.309, 14.989], [1.574, 8.473, 6.801], [0.241, 3.421, 5.793], [9.214, 2.897, 6.11], [7.987, 6.338, 10.15], [8.537, 1.519, 5.45], [8.112, 7.9, 6.117], [5.745, 7.101, 8.875], [7.882, 7.853, 7.738], [10.353, 6.924, 7.986], [9.63, 4.181, 10.014], [0.614, 2.156, 10.211], [10.491, 7.654, 9.519], [9.879, 1.526, 11.113], [9.484, 9.223, 11.892], [0.051, 6.436, 10.602], [7.291, 6.694, 8.727], [4.309, 4.074, 7.023], [9.613, 1.873, 16.762], [8.62, 3.681, 13.144], [3.362, 9.729, 8.532], [4.557, 2.524, 7.335], [8.149, 4.062, 5.725], [8.451, 0.153, 7.599], [8.473, 1.536, 8.467], [10.287, 0.142, 11.833], [4.06, 10.366, 9.85], [7.405, 5.312, 7.879], [1.401, 8.42, 9.438], [3.285, 7.091, 8.099], [7.002, 2.208, 8.537], [9.685, 7.836, 5.682], [9.838, 3.33, 16.107], [9.227, 5.513, 10.835], [9.453, 8.679, 10.313], [3.794, 0.503, 14.046], [8.967, 5.099, 12.373], [2.494, 1.431, 14.352], [6.865, 9.242, 13.792], [8.805, 1.16, 9.978], [9.516, 9.175, 15.612], [4.376, 4.826, 8.458], [3.757, 5.727, 12.032], [8.118, 2.932, 18.936], [4.609, 9.064, 10.618], [0.66, 3.741, 9.658], [0.984, 4.418, 8.214], [3.27, 0.98, 10.721], [2.304, 5.905, 12.754], [9.368, 2.627, 7.707], [9.315, 3.593, 14.615], [7.318, 6.586, 5.552], [1.026, 5.926, 5.957], [5.529, 4.662, 6.097], [1.289, 10.047, 20.366], [3.933, 6.408, 22.727], [6.42, 1.162, 24.486], [3.933, 9.908, 22.729], [6.615, 2.95, 20.347], [6.462, 6.409, 22.529], [1.215, 6.404, 22.55], [7.823, 4.96, 20.272], [6.419, 4.66, 24.484], [3.62, 1.154, 24.547], [2.991, 6.806, 19.531], [8.86, 8.156, 24.55], [1.174, 4.655, 24.506], [6.42, 8.165, 24.479], [9.189, 2.901, 22.735], [2.973, 4.982, 17.462], [4.015, 4.665, 19.114], [4.301, 8.161, 18.745], [5.364, 4.622, 20.894], [2.644, 1.13, 20.792], [4.204, 4.151, 12.118], [6.462, 9.915, 22.525], [2.472, 6.406, 24.13], [1.886, 7.572, 17.07], [1.349, 6.34, 20.465], [1.174, 5.43, 16.987], [10.307, 1.153, 23.03], [1.811, 1.704, 16.972], [7.713, 9.906, 24.114], [0.498, 8.19, 20.799], [1.216, 9.906, 22.549], [5.465, 1.179, 20.873], [3.636, 0.58, 17.287], [2.471, 2.904, 24.13], [7.986, 0.715, 20.018], [10.304, 4.653, 23.032], [0.65, 0.309, 18.489], [7.712, 6.406, 24.117], [2.471, 9.906, 24.13], [9.189, 9.904, 22.733], [1.037, 6.647, 15.261], [7.732, 8.072, 20.114], [6.464, 2.904, 22.527], [1.503, 2.812, 20.459], [0.298, 5.98, 18.746], [0.233, 3.003, 18.884], [7.712, 2.903, 24.116], [3.62, 8.156, 24.546], [5.051, 4.658, 23.01], [4.912, 0.74, 15.66], [6.566, 6.51, 20.438], [1.217, 2.9, 22.548], [3.935, 2.907, 22.731], [6.736, 9.758, 20.429], [4.057, 0.998, 19.283], [5.497, 9.919, 18.878], [5.05, 8.159, 23.008], [5.052, 1.158, 23.01], [5.926, 2.36, 15.895], [1.176, 8.157, 24.507], [8.858, 4.653, 24.548], [7.031, 3.615, 13.373], [10.305, 8.156, 23.032], [0.037, 4.632, 20.92], [4.776, 8.119, 16.788], [0.04, 1.192, 20.879], [1.176, 1.157, 24.507], [8.862, 1.152, 24.548], [1.334, 0.752, 15.268], [9.19, 6.405, 22.738], [3.619, 4.657, 24.545], [6.833, 5.34, 16.254], [4.628, 5.462, 14.708], [4.733, 6.964, 12.534], [2.978, 9.566, 19.422], [1.581, 7.642, 13.22], [9.377, 4.531, 19.127], [9.524, 4.655, 17.041], [5.727, 6.863, 15.646], [9.42, 1.354, 18.79], [2.589, 4.533, 20.534], [5.386, 6.285, 18.825], [8.969, 9.588, 16.533], [2.183, 8.511, 15.033], [8.431, 9.965, 17.501], [5.2, 2.916, 18.97], [1.728, 7.651, 15.83], [5.983, 4.046, 14.996], [0.991, 3.525, 16.152], [2.912, 2.751, 11.485], [2.849, 8.844, 12.395], [2.731, 2.561, 18.73], [5.207, 8.141, 20.844], [1.921, 2.201, 13.062], [3.216, 2.353, 15.535], [7.013, 7.772, 14.476]]}, "structure_after_r2SCAN": {"cell_angstrom": [10.5, 10.5, 30.0], "elements": "Si Si Si O O Si O Si O O O O O Si O Si O Si O O O Si O O Si O O O O O Si Si Si O Si Si O Si O O O O Si O Si O O O O O Si Si O O O Si Si O O O Si O O Si O O O O O O O O Hf O O O Hf O O O O O O O O O O O Hf Hf O O O O Hf O Hf Hf Hf Hf Hf O O O O Hf O Hf O Hf Hf O O O O Hf O O Hf O Hf Hf Hf O O Hf Hf O Hf Hf O O O O Hf O O O O O O O O O O O O Sn Sn O Sn Sn O O C O O O C Sn O Sn O O O O O O", "tags": "100000100111101010100010000011111100110000011010001111111110111101101000122212212212222111111221112121211212122211211122211221112212212111221221111111111111111111111111", "positions_angstrom": [[4.778, 8.496, 12.138], [4.351, 6.326, 9.033], [2.448, 8.462, 8.185], [2.838, 4.144, 6.344], [7.627, 9.33, 5.487], [5.653, 1.527, 7.934], [5.289, 0.664, 9.186], [7.677, 0.293, 6.181], [6.146, 0.677, 6.615], [10.649, 8.177, 12.64], [8.303, 9.195, 12.584], [3.676, 6.285, 10.463], [5.8, 9.155, 13.186], [7.079, 5.138, 6.287], [9.334, 2.535, 12.29], [1.261, 4.443, 6.594], [1.981, 4.156, 10.539], [0.442, 7.311, 6.535], [7.328, 10.118, 14.991], [1.574, 8.473, 6.801], [0.241, 3.421, 5.793], [9.214, 2.897, 6.11], [8.005, 6.341, 10.144], [8.537, 1.519, 5.45], [8.112, 7.9, 6.117], [5.745, 7.101, 8.875], [7.882, 7.853, 7.738], [10.353, 6.924, 7.986], [9.645, 4.16, 10.033], [0.635, 2.161, 10.19], [10.547, 7.601, 9.501], [9.899, 1.57, 11.113], [9.713, 9.189, 11.798], [0.081, 6.381, 10.572], [7.291, 6.694, 8.727], [4.309, 4.074, 7.023], [10.196, 2.178, 16.755], [8.778, 3.74, 13.247], [3.362, 9.729, 8.532], [4.557, 2.524, 7.335], [8.149, 4.062, 5.725], [8.451, 0.153, 7.599], [8.473, 1.536, 8.467], [10.349, 0.185, 11.798], [4.109, 10.348, 9.851], [7.405, 5.312, 7.879], [1.458, 8.365, 9.465], [3.285, 7.091, 8.099], [7.002, 2.208, 8.537], [9.685, 7.836, 5.682], [10.382, 3.619, 16.043], [9.231, 5.504, 10.828], [9.55, 8.672, 10.247], [4.571, 0.783, 14.222], [8.98, 5.129, 12.377], [3.304, 1.781, 14.433], [7.283, 8.991, 13.821], [8.805, 1.205, 9.998], [10.134, 9.608, 15.076], [4.376, 4.826, 8.458], [4.024, 5.737, 11.956], [9.08, 3.062, 19.309], [4.876, 9.177, 10.668], [0.678, 3.743, 9.66], [0.984, 4.418, 8.214], [3.274, 0.961, 10.689], [2.655, 5.92, 12.825], [9.368, 2.627, 7.707], [9.713, 3.8, 14.603], [7.318, 6.586, 5.552], [1.026, 5.926, 5.957], [5.529, 4.662, 6.097], [2.199, 10.43, 20.335], [4.9, 6.786, 22.674], [7.387, 1.54, 24.433], [4.9, 10.286, 22.676], [7.392, 3.442, 20.355], [7.43, 6.787, 22.476], [2.182, 6.782, 22.497], [8.616, 5.319, 20.112], [7.386, 5.038, 24.43], [4.588, 1.532, 24.494], [3.733, 7.264, 19.367], [9.827, 8.534, 24.496], [2.142, 5.033, 24.453], [7.387, 8.543, 24.426], [10.157, 3.279, 22.682], [3.582, 5.373, 17.396], [4.856, 5.034, 18.899], [5.128, 8.558, 18.711], [6.181, 5.045, 20.838], [3.586, 1.561, 20.724], [4.472, 4.167, 11.875], [7.429, 10.293, 22.472], [3.439, 6.783, 24.077], [2.169, 7.898, 16.967], [2.179, 6.714, 20.368], [1.771, 5.729, 16.903], [11.274, 1.531, 22.976], [2.576, 2.164, 17.068], [8.68, 10.284, 24.061], [1.405, 8.573, 20.769], [2.184, 10.284, 22.496], [6.493, 1.541, 20.764], [4.326, 0.952, 17.311], [3.439, 3.282, 24.076], [9.239, 0.474, 19.817], [11.272, 5.031, 22.979], [1.652, 0.722, 18.422], [8.68, 6.784, 24.063], [3.439, 10.284, 24.077], [10.156, 10.282, 22.68], [1.447, 6.859, 15.156], [8.602, 8.346, 20.064], [7.432, 3.282, 22.474], [2.418, 3.215, 20.391], [1.027, 6.271, 18.718], [1.162, 3.314, 18.73], [8.68, 3.28, 24.062], [4.587, 8.533, 24.493], [6.018, 5.036, 22.957], [5.718, 0.487, 15.77], [7.392, 6.883, 20.369], [2.184, 3.278, 22.494], [4.902, 3.285, 22.678], [7.647, 10.072, 20.316], [4.967, 1.406, 19.206], [6.398, 10.296, 18.728], [6.017, 8.537, 22.955], [6.019, 1.536, 22.956], [6.562, 2.177, 16.044], [2.143, 8.535, 24.454], [9.826, 5.03, 24.494], [7.24, 3.626, 13.687], [11.273, 8.534, 22.979], [0.921, 4.927, 20.863], [5.326, 8.446, 16.686], [0.999, 1.6, 20.832], [2.143, 1.535, 24.454], [9.829, 1.53, 24.495], [2.2, 1.151, 15.439], [10.157, 6.783, 22.684], [4.586, 5.035, 24.492], [6.615, 5.205, 16.67], [4.983, 5.508, 14.601], [5.124, 6.899, 12.31], [3.913, 9.967, 19.484], [1.892, 7.667, 13.188], [10.22, 4.756, 19.136], [10.079, 4.908, 17.07], [5.984, 6.821, 15.675], [10.327, 1.585, 18.696], [3.474, 4.97, 20.417], [6.17, 6.718, 18.761], [9.721, 9.862, 16.126], [2.29, 8.88, 14.924], [9.362, 10.087, 17.22], [6.08, 3.319, 18.91], [1.991, 7.979, 15.731], [6.012, 3.876, 15.244], [1.533, 3.87, 16.015], [3.101, 2.796, 11.359], [3.237, 8.831, 12.47], [3.68, 3.039, 18.691], [6.093, 8.53, 20.788], [2.542, 2.33, 13.143], [3.942, 2.948, 15.449], [7.448, 7.553, 14.574]]}, "run_times": ["melt and quench of 2 cells with the learned potential PET-MAD, 64 runs (168 atoms): 2,251 to 5,944 s each on 4 vCPUs (AMD EPYC, Intel Xeon).", "r²SCAN relaxation, 119 runs (168 atoms): 182 to 920 s each on 16 vCPUs (AMD EPYC, Intel Xeon).", "HSE06 single point, 4 runs (168 atoms): 528 to 928 s each on 16 vCPUs (AMD EPYC, Intel Xeon)."]}